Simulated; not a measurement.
{"formula": "LiCrHfS4", "space_group": "Imma", "property": "refractive index and optical absorption", "method": {"name": "r²SCAN by independent particles, moved to HSE06's gap, without excitons, local fields, phonons or spin–orbit coupling", "program": "dft", "known_error": "We have no test on magnets, and in our tests on 54 other crystals with direct gaps over 1.2 eV, it missed the refractive index measured below the gap by 3% on average."}, "notes": ["In a magnet one shift for all transitions is crude, and those within an ion's own shell, which colour many such crystals, are missing.", "HSE06 can open a false gap in a magnetic chalcogenide, pnictide or intermetallic compound of V, Cr, Fe, Co or Ni that is really a metal, or make a real gap far too wide: in one of our tests three times the measured one.", "The onsets share the error of HSE06's gap. In our tests on 44 magnetic insulators of 3d metals, HSE06 missed the measured gap, mostly an edge of absorption, by 0.7 eV on average, and was usually too wide.", "The remaining notes are on the crystal's structure and ground state.", "r²SCAN can choose the wrong magnetic order, or give one to a crystal that really has none."], "caution": "The crystal's structure or ground state is in some doubt; see the notes after the results.", "values": {"refractive_index_at_long_wavelengths": 2.65, "electronic_permittivity": 7.02, "refractive_index_at_589_nm": 3.0, "refractive_index_at_589_nm_by_polarisation": {"along a": 2.95, "along b": 3.11, "along c": 2.95}, "birefringence_at_long_wavelengths": 0.048, "birefringence_at_589_nm": 0.158, "abbe_number": null, "onset_of_direct_absorption_at_1_per_μm_eV": 2.22, "onset_above_band_gap_eV": 0.06, "onset_of_direct_absorption_at_10_per_μm_eV": 2.71, "direct_absorption_at_589_nm_per_μm": 0, "efficiency_of_an_ideal_solar_cell_0.5_μm_thick_by_direct_absorption_percent": 17.5}, "structure": {"cell": {"a": 7.257, "b": 7.384, "c": 10.22}, "sites": [["Li", "4e", 0, 0.25, 0.633], ["Cr", "4c", 0.25, 0.25, 0.25], ["Hf", "4a", 0, 0, 0], ["S", "8h", 0, 0.0285, 0.2472], ["S", "8i", 0.241, 0.25, 0.01]], "relaxed_in": "r²SCAN", "starting_structure": "a calculated one from the Alexandria database"}, "ground_state": {"method": "r²SCAN", "program": "dft", "energy_above_hull_meV_per_atom": 3, "magnetic_order": "antiferromagnetic"}, "notes_on_the_results": {"notes": ["Every transition is moved up by 0.54 eV, which makes the least direct gap 2.16 eV, as in HSE06. That is also its band gap.", "The transition across r²SCAN's least direct gap is weak: its Kane energy 2|p|²/m is 0.19 eV, as a mean over polarisations (0.00 along a, 0.00 along b and 0.57 along c). The first transition at that point whose mean Kane energy is 1 eV or more lies 1.02 eV higher.", "Some polarisation reaches 1 per μm at 2.20 eV, and at 2.35 eV all of them do, a spread of 0.15 eV. By axis, it is first reached at 2.35 eV along a, 2.20 eV along b and 2.23 eV along c.", "Up to 9 eV, the mean ε₂, smoothed by 0.1 eV, has peaks of 7.4 at 3.7 eV, 6.7 at 4.5 eV and 7.1 at 6.6 eV.", "The mean index rises by 0.4027 from 656 to 486 nm, for an Abbe number of 5.0, which doesn't count, since the crystal absorbs at or near those wavelengths.", "Sunlight (AM1.5G) offers 11.4 mA/cm² above the band gap of 2.16 eV, of which a film 500 nm thick on a mirror, with no reflection at its front, absorbs 10.2. With only the radiative loss of a perfect absorber with that gap, a film's efficiency would be 17.5%.", "The remaining notes are on the crystal's structure and ground state.", "Without a U, the gap in r²SCAN of a compound with moments on an open d shell can be several times too narrow."]}, "run_times": {"this_property": ["HSE06 single point with band energies (28 atoms, 18 k-points, bands at 6 k-points, spin-polarised): 2.6 min on 16 vCPUs (Intel Xeon).", "r²SCAN single point with independent-particle optics (28 atoms, 72 k-points, 36-point k-mesh for the optics, 280 bands, k·p interpolation between the k-points, spin-polarised): 3.5 min on 16 vCPUs (Intel Xeon).", "r²SCAN single point with independent-particle optics (28 atoms, 72 k-points, 1 k-point for the optics, 85 empty bands, spin-polarised): 86 s on 16 vCPUs (Intel Xeon).", "Together these used 2.0 vCPU-hours."]}}